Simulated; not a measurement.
{"formula": "ZnSb2O4", "space_group": "P4_2/mbc", "property": "point defect", "of": {"defect": "interstitial H"}, "method": {"name": "DD-RSH-CAM supercell at one k-point, with the atoms held where r²SCAN left them after a search in PBEsol, and corrected for its size", "program": "VASP 6.6.1, with our DFT code for the band gap and the permittivities, and pydefect 0.10.1 for the correction", "known_error": "Hydrogen's levels were 0.13 eV from measured ones on average in eight semiconductors, though in wide gaps it came out deep where a shallow state is also seen."}, "notes": ["Charges from +1 to −1 were calculated, in a supercell of 56 atoms whose images lie 10.4 Å apart. There, at one mean-value k-point, away from Γ, VASP relaxed 13 defect structures with PBEsol, and then, with r²SCAN, the best at each charge that the defect held. A relaxation stops, often at its first step in the second functional, once it is predicted to gain under 4 meV more in the first or 8 meV in the second, and that gain is counted. One that runs out of steps may have up to 50 meV left. The size correction (after Kumagai and Oba) uses a static permittivity of 10.3 to 11.8 by axis.", "VASP then ran DD-RSH-CAM on four of the defect's structures and on the perfect cell, with the atoms held. Those are the states that were stable in r²SCAN or might become so, and the hybrid hasn't tested any other charge. The valence-band top is the perfect cell's highest level, moved by r²SCAN's step from its k-point to the true top, and the gap of 4.4 eV is DD-RSH-CAM's by our DFT code. These values leave out spin–orbit coupling, which hardly changes the ground state's gap. DD-RSH-CAM's share of exact exchange falls from 100% at short range to 22% at long range, which is the inverse of the crystal's electronic permittivity, and is half way between at 0.4 Å.", "Only its likeliest places were calculated, so a lower one may have been missed. Only the nearest neighbours are listed, so longer bonds may be left out.", "In our tests on nine oxides of Zn, Cd or main-group metals, DD-RSH-CAM's gap was always wider than the measured one, by 0.7 eV on average. So this gap may be too wide, and levels may lie nearer one edge or both than is given.", "The remaining notes are on the crystal's structure and ground state.", "The gap in r²SCAN is typically 20 to 30% too narrow, by our tests."], "caution": "Some of these results are doubtful; see the notes after them.", "values": {"host_band_gap_eV": 4.35, "stable_charges": [1, -1], "transition_levels": [{"charges": "+1/-1", "above_valence_band_eV": 3.53, "below_conduction_band_eV": 0.82}]}, "structure": {"cell": {"a": 8.559, "c": 5.949}, "sites": [["Zn", "4d", 0, 0.5, 0.25], ["Sb", "8h", 0.1633, 0.1782, 0], ["O", "8g", 0.1806, 0.6806, 0.25], ["O", "8h", 0.138, 0.4043, 0]], "relaxed_in": "r²SCAN", "starting_structure": "a measured one from the Crystallography Open Database"}, "ground_state": {"method": "r²SCAN", "program": "our DFT code", "energy_above_hull_meV_per_atom": 0, "magnetic_order": "none"}, "notes_on_the_results": {"notes": ["As the Fermi level rises through the gap, the defect's charge goes from +1 to −1. (+1/−1) lies 3.53 eV above the valence-band top and 0.82 eV below the conduction-band bottom. It takes more than one electron at once (negative U), and there the charge 0 lies 0.46 eV higher.", "Counting from the valence-band top, the study from r²SCAN's energies, in HSE06's gap of 3.6 eV, has (+1/−1) at 2.74 eV. That puts (+1/−1) 0.89 eV below HSE06's conduction-band bottom.", "At a charge of +1, it has 1 O at 0.99 Å. At a charge of −1, it has 2 Sb at 2.01 to 2.33 Å.", "At a charge of −1, DD-RSH-CAM leaves a force of 1.1 eV/Å, net of any in the perfect cell, on an atom, so that state might gain up to some tenths of an eV by relaxing.", "The remaining notes are on the crystal's structure and ground state.", "Learned potentials relaxed some other structures of this formula and put them higher, and DFT didn't calculate them, so one may still be lower."]}, "run_times": {"this_property": ["Our DFT code, r²SCAN DFPT permittivity and Born charges with their ground state (28 atoms, 24 k-points, further k-points of its own for the field's response): 31 s on 16 vCPUs (AMD EPYC).", "Our DFT code, RPA@r²SCAN dielectric matrix at one q-point with its ground state (28 atoms, 2 k-points, 1,818 empty bands, 150 eV screening cutoff): 53 s on 16 vCPUs (AMD EPYC).", "Our DFT code, DD-RSH-CAM single point (28 atoms, 16 k-points): 64 s on 16 vCPUs (AMD EPYC).", "Our DFT code, DD-RSH-CAM's screened stand-in single point with band energies (28 atoms, 16 k-points, bands at 2 k-points): 2.0 min on 16 vCPUs (AMD EPYC).", "Our DFT code, r²SCAN single point (28 atoms, 24 k-points): 15 s on 4 vCPUs (AMD EPYC).", "Our DFT code, HSE06 single point with band energies (28 atoms, 16 k-points, bands at 2 k-points): 1.8 min on 16 vCPUs (AMD EPYC).", "Our DFT code, r²SCAN single point with band energies (28 atoms, 54 k-points, bands at 4 k-points): 21 s on 4 vCPUs (AMD EPYC).", "Our DFT code, r²SCAN DFPT Γ-point phonons, permittivity and Born charges with their ground state (28 atoms, 24 k-points, further k-points of its own for the field's response): 74 s on 16 vCPUs (AMD EPYC).", "pydefect, finite-size charge corrections, 18 runs: 2 to 3 s each on 4 vCPUs (AMD EPYC), summing to 39 s.", "Its runs, timed or not, include those on the perfect crystal, and the semilocal search for the defect's structures."]}}